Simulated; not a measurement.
{"fragment": "HCl", "formula": "HCl", "face": "Mo(321)", "about": "Part of a network of reactions for the thermal atomic layer deposition of Mo on itself. The slab was cut from the crystal at rev-vdW-DF2's lattice (a = 3.149 Å), and is 8.2 Å thick, with its lowest 45% of atoms held. It has narrow (110) terraces, between close-packed steps. In rev-vdW-DF2's tests of this slab with Cl, CO and an adatom, a finer k-mesh than the energies' moved an energy of adsorption by up to 0.02 eV (0.9%), a wider cell (where the site was the same) by 0.010 eV (0.5%), and more held layers by 0.007 eV (0.4%), where the percentages are of those energies' mean size.", "method": "Plane-wave PAW DFT. rev-vdW-DF2 made the structures and vibrations, from starts that learned potentials proposed, and r²SCAN+rVV10, optB88-vdW and RPBE are single points on those structures. optB88-vdW is close kin to rev-vdW-DF2, so their agreement shows little, and RPBE has no dispersion, so it binds large fragments too weakly. A star marks what is adsorbed. Each fragment is alone in its cell on a clean face, where a film that grows is crowded and rough. Energies are electronic, with no zero-point energy unless they say so. The slab is Mo66, with its lowest 30 atoms held, in a cell of 1.11 nm² by 25 Å, with a dipole correction. Its k-mesh is 2×2 shifted for structures and 3×3 for energies, which are extrapolated from a Gaussian smearing of 0.2 eV. Each energy had a search for lower electronic states. rev-vdW-DF2's also tested for a magnet, and the other methods have spin only where it found one. Free molecules and solids were relaxed in rev-vdW-DF2 too, in cells and meshes of their own, and each method has one cutoff for them and the slab. Atoms count as bonded within 1.22 times the sum of their covalent radii plus 0.1 Å, and hollows of different stacking aren't told apart. Wavenumbers are with the slab held still, so by the reduced mass the stretch of a bond to one of its atoms is too low, by up to about half where that atom is much the lighter.", "search": "The learned potential PET-MAD relaxed 32 starts, which were made by docking it at random sites. It then tried 16 changes to the lowest. Another learned potential relaxed 48 more starts. DFT relaxed 4 of the proposed structures.", "known_errors": ["Against 9 binding energies of H, O and small molecules on Ru, Rh and Ir, derived from measurements, the mean absolute error was 0.33 eV (29% of the mean size) in rev-vdW-DF2, 0.49 (43%) in r²SCAN+rVV10, 0.33 (29%) in optB88-vdW and 0.29 (25%) in RPBE. In rev-vdW-DF2, all of them were too strong. RPBE's error is mostly that of NH₃ and two alkanes, which it binds too weakly or not at all. In rev-vdW-DF2, 7 differences between them of over 0.2 eV (0.61 on average) were 25% off, and 100% had the right sign. So rev-vdW-DF2 missed our pass mark (0.2 eV and 25%, with differences under 50% off and 85% right in sign). Trends between faces are barely tested. No measured case had a halogen, a precursor or a large ligand, or was on Mo or a compound.", "A random 75 early fragments were searched again, about three times as hard and from another seed. In rev-vdW-DF2 that found a state over 0.1 eV lower (3% of a mean formation energy) in 6 of them, by at most 0.8 eV. The larger ones among them had had about 50 to 65 starts on PET-MAD, where later ones have 112."], "first_starts_that_became_something_else_on_PET-MAD": {"Cl* + H*": 24}, "adsorption_energy_eV": {"reaction": "HCl(g) → HCl*", "rev-vdW-DF2": -0.41, "r²SCAN+rVV10": -0.52, "optB88-vdW": -0.41, "RPBE": 0.03, "range": "0.55 eV, 161% of their mean size (0.11 eV without RPBE)", "signs": "too near zero to tell"}, "desorption": {"about": "Whole, by detailed balance with an ideal gas, assuming that every collision sticks with no barrier, on 15 sites a nm². It may react sooner. The adsorbate's atoms vibrate harmonically on a rigid slab, with imaginary modes and those under 50 cm⁻¹ raised to that, which understates the entropy of what is loosely bound.", "°C": [200, 300, 400], "rev-vdW-DF2_zero_point_change_on_adsorbing_eV": 0.03, "free_energy_of_adsorption_at_10_Pa_eV": {"rev-vdW-DF2": [0.6, 0.81, 1.01], "r²SCAN+rVV10": [0.49, 0.7, 0.9], "optB88-vdW": [0.6, 0.8, 1.01]}, "log10_rate_constant_per_s": {"rev-vdW-DF2": [10.5, 11.2, 11.6], "r²SCAN+rVV10": [9.4, 10.2, 10.8], "optB88-vdW": [10.5, 11.2, 11.6], "range": [1.1, 1.0, 0.8]}, "unbound_at_this_structure_or_too_weakly_bound_for_a_rate_in": ["RPBE"]}, "in_rev-vdW-DF2": {"bonded": "Cl to 2 Mo", "bonds_to_the_slab_Å": {"Cl1–Mo(s)": [2.63, 2.8]}, "own_bonds_Å": {"Cl1–H2": 1.32}, "bader_charge_e": -0.06, "bader_charges_e": {"Cl1": -0.33, "H2": 0.27}, "work_function_eV": {"clean": 4.45, "with_it": 3.84}, "d_band_centre_of_the_bonded_atoms_when_clean_eV": -0.15, "largest_move_of_a_slab_atom_Å": 0.07, "wavenumbers_cm-1": "36 60 125 305 420 2438", "structure_Å": "Cl1 0.00 0.00 2.21; H2 -0.53 -0.75 3.16; Mo(s) -1.67 0.49 0.01; Mo(s) 0.39 -1.44 0.04"}, "doubts": ["Some of these results are doubtful; see the notes after them."], "notes_on_the_results": {"doubts": ["In DFT 3 of its 4 starts didn't stay whole, and the lowest of those became Cl* + H*, so this minimum may be a high and short-lived one, whose energy is no guide to how strongly the face binds it."]}, "run_times": ["a search for a fragment's poses with the learned potential PET-MAD (68 atoms): 161 s on 16 vCPUs (AMD EPYC).", "relaxations with a learned potential, and not DFT (68 atoms): 5 s on one shared H100.", "rev-vdW-DF2 relaxation of a slab, 5 runs (66 to 68 atoms): 29 to 465 s each on 16 vCPUs (AMD EPYC).", "rev-vdW-DF2 single point on a slab, with a search for lower electronic states, 3 runs (66 to 68 atoms): 16 to 544 s each on 16 vCPUs (AMD EPYC).", "r²SCAN+rVV10 single point on a slab, with a search for lower electronic states, 2 runs (66 to 68 atoms): 117 to 271 s each on 16 vCPUs (AMD EPYC).", "optB88-vdW single point on a slab, with a search for lower electronic states, 2 runs (66 to 68 atoms): 36 to 77 s each on 16 vCPUs (AMD EPYC).", "RPBE single point on a slab, with a search for lower electronic states, 2 runs (66 to 68 atoms): 34 to 63 s each on 16 vCPUs (AMD EPYC).", "rev-vdW-DF2 force constants of an adsorbate by finite differences in the DFT code (68 atoms): 257 s on 16 vCPUs (AMD EPYC)."]}